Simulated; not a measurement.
{"formula": "MgFe2O4", "space_group": "Cmcm", "property": "phonon spectrum", "method": {"name": "harmonic phonons by finite displacements in r²SCAN+U", "program": "The DFT code for the forces and phonopy 4.13 for the interpolation, with our own scripts for the force constants and sums", "known_error": "In our tests of r²SCAN on magnetic insulators, mostly with a U, the highest optical frequency at Γ, without any longitudinal shift, was typically 1% from the measured one and at worst 35% (17 crystals), and the entropy, which lacks the spins' part, up to 22% too low (4)."}, "notes": ["The force constants are from frozen waves at 13 distinct wavevectors, on a superlattice that is at least 11 Å across.", "The LO–TO splitting is from Born charges and ε∞ found by perturbation theory with PBEsol+U, on the crystal as relaxed in PBEsol+U, with a U of 3.5 eV on Fe, so the longitudinal modes and the highest frequency are less sure than the rest.", "The sums over the modes are given whether or not the crystal survives to each temperature, and leave out anharmonicity, thermal expansion and the spins' part.", "An instability between the calculated wavevectors could be missed, as could a weak one to a uniform strain.", "The Debye temperature is that of a Debye spectrum with the same mean frequency, and can lie far from the usual one, which rests on the sound waves.", "The dispersion's lines are in the reciprocal axes of the conventional cell, and run from Γ up to the wave that doubles the primitive cell. A point with * is interpolated, which is least sure for the lowest branches, and can make a real mode imaginary. At ζ = 0 the longitudinal modes have their shift for that direction.", "Wavevectors q are in the reciprocal axes of the conventional cell. After ≡ comes the shortest equivalent one.", "The remaining notes are on the crystal's structure and ground state.", "In our tests on oxides, the gap in r²SCAN with a U missed measured ones by 0.5 eV on average, and was about as often too wide as too narrow.", "r²SCAN+U can choose the wrong magnetic order, or give one to a crystal that really has none."], "values": {"has_imaginary_modes": false, "highest_frequency_cm-1": 687, "optical_frequencies_at_gamma_cm-1": [55, 81, 137, 143, 160, 162, 174, 194, 202, 216, 242, 271, 274, 289, 292, 294, 334, 340, 357, 360, 362, 365, 379, 380, 383, 384, 391, 406, 416, 431, 472, 489, 514, 527, 580, 585, 599, 628, 678], "frequencies_at_zone_boundary_cm-1": {"q = (0, 0, 1/2)": [39, 39, 76, 76, 131, 131, 140, 140, 161, 161, 199, 199, 254, 254, 273, 273, 282, 282, 315, 315, 356, 356, 372, 372, 376, 376, 381, 381, 387, 387, 415, 415, 472, 472, 514, 514, 579, 579, 596, 596, 687, 687], "q = (1/2, 1/2, 0)": [74, 117, 161, 166, 183, 185, 199, 218, 219, 223, 240, 270, 296, 308, 309, 317, 330, 347, 354, 358, 372, 376, 389, 400, 417, 418, 434, 436, 446, 454, 465, 478, 494, 499, 511, 525, 538, 552, 566, 578, 593, 626], "q = (1, 0, 0) ≡ (0, 1, 0)": [85, 93, 95, 116, 139, 140, 151, 151, 160, 164, 169, 171, 230, 240, 272, 275, 276, 297, 310, 322, 331, 335, 352, 356, 363, 370, 372, 386, 390, 406, 438, 444, 462, 471, 493, 511, 575, 607, 619, 632, 645, 649], "q = (1, 0, 1/2) ≡ (0, 1, 1/2)": [93, 93, 114, 114, 128, 128, 152, 152, 164, 164, 167, 167, 248, 248, 273, 273, 300, 300, 303, 303, 335, 335, 343, 343, 362, 362, 384, 384, 399, 399, 441, 441, 463, 463, 511, 511, 593, 593, 613, 613, 654, 654], "q = (1/2, 1/2, 1/2)": [95, 95, 171, 171, 177, 177, 209, 209, 222, 222, 254, 254, 302, 302, 312, 312, 340, 340, 356, 356, 378, 378, 395, 395, 417, 417, 426, 426, 455, 455, 478, 478, 496, 496, 510, 510, 552, 552, 563, 563, 615, 615]}, "dispersion_cm-1": {"(ζ, 0, 0)": {"ζ = 0": [0, 0, 0, 54, 81, 137, 143, 162, 163, 173, 194, 202, 216, 242, 271, 274, 292, 294, 334, 340, 357, 360, 362, 365, 379, 380, 383, 384, 389, 406, 416, 431, 472, 489, 514, 527, 580, 585, 593, 599, 628, 678], "ζ = 1/2": [63, 130, 155, 170, 174, 195, 201, 209, 225, 228, 232, 276, 294, 300, 307, 319, 329, 356, 358, 363, 365, 368, 401, 405, 414, 417, 425, 443, 446, 458, 461, 467, 508, 508, 511, 512, 534, 544, 574, 580, 592, 626], "ζ = 1": [85, 93, 95, 116, 139, 140, 151, 151, 160, 164, 169, 171, 230, 240, 272, 275, 276, 297, 310, 322, 331, 335, 352, 356, 363, 370, 372, 386, 390, 406, 438, 444, 462, 471, 493, 511, 575, 607, 619, 632, 645, 649]}, "(0, ζ, 0)": {"ζ = 0": [0, 0, 0, 54, 81, 137, 143, 160, 162, 173, 194, 202, 221, 242, 274, 288, 289, 292, 294, 334, 340, 357, 360, 365, 376, 379, 380, 383, 391, 406, 416, 431, 471, 489, 514, 527, 580, 583, 597, 603, 628, 678], "ζ = 1/2": [61, 76, 80, 109, 129, 134, 141, 145, 154, 162, 166, 186, 226, 240, 256, 284, 294, 297, 307, 322, 346, 348, 354, 361, 368, 370, 380, 384, 401, 404, 429, 436, 462, 482, 500, 520, 571, 603, 607, 631, 637, 667], "ζ = 1": [85, 93, 95, 116, 139, 140, 151, 151, 160, 164, 169, 171, 230, 240, 272, 275, 276, 297, 310, 322, 331, 335, 352, 356, 363, 370, 372, 386, 390, 406, 438, 444, 462, 471, 493, 511, 575, 607, 619, 632, 645, 649]}, "(0, 0, ζ)": {"ζ = 0": [0, 0, 0, 54, 108, 137, 143, 160, 162, 194, 202, 216, 236, 242, 271, 274, 289, 292, 297, 334, 353, 357, 360, 362, 365, 379, 380, 383, 384, 391, 416, 431, 472, 484, 489, 514, 580, 583, 585, 599, 676, 678], "ζ = 1/4*": [21, 40, 51, 68, 101, 138, 142, 160, 162, 182, 193, 206, 245, 255, 267, 276, 282, 287, 306, 325, 356, 358, 359, 369, 372, 379, 381, 382, 383, 390, 413, 426, 467, 481, 502, 515, 580, 582, 588, 599, 680, 684], "ζ = 1/2": [39, 39, 76, 76, 131, 131, 140, 140, 161, 161, 199, 199, 254, 254, 273, 273, 282, 282, 315, 315, 356, 356, 372, 372, 376, 376, 381, 381, 387, 387, 415, 415, 472, 472, 514, 514, 579, 579, 596, 596, 687, 687]}}, "density_of_states": {"bin_width_cm-1": 40, "percent_of_modes": [0, 1, 4, 5, 9, 7, 6, 8, 9, 11, 9, 7, 7, 2, 7, 4, 2, 0]}, "mean_frequency_cm-1": 354, "mean_frequency_by_element_cm-1": {"Mg": 260, "Fe": 251, "O": 429}, "debye_temperature_of_the_mean_frequency_K": 679, "widest_gap_cm-1": 0, "zero_point_energy_meV_per_atom": 65.8, "vibrational_free_energy_meV_per_atom": {"50 K": 66, "100 K": 65, "200 K": 58, "298 K": 43, "600 K": -38, "1000 K": -200}, "vibrational_entropy_J_per_K_mol_atoms": {"50 K": 0.7, "100 K": 3.3, "200 K": 10.7, "298 K": 17.6, "600 K": 32.7, "1000 K": 44.9}, "isochoric_heat_capacity_J_per_K_mol_atoms": {"50 K": 1.8, "100 K": 6.6, "200 K": 15.0, "298 K": 19.3, "600 K": 23.3, "1000 K": 24.3}, "isochoric_specific_heat_at_298_K_J_per_g_K": 0.676, "mean_on_site_force_constant_N_per_m": {"Mg": 118, "Fe": 250, "O": 189}, "rms_displacement_along_one_axis_at_298_K_Å": {"Mg": 0.104, "Fe": 0.066, "O": 0.073}, "rms_displacement_along_one_axis_at_0_K_Å": {"Mg": 0.059, "Fe": 0.039, "O": 0.053}, "rms_displacement_by_axis_at_298_K_Å": {"Mg": {"a": 0.075, "b": 0.077, "c": 0.145}, "Fe": {"a": 0.066, "b": 0.065, "c": 0.066}, "O": {"a": 0.072, "b": 0.07, "c": 0.077}}}, "measured": ["Measured on MgFe2O4 (Fd-3m): heat capacity 34.35 cal/(mol K) (298 K).", "Measured on MgFe2O4 (α, Fd-3m): heat capacity 144 J/(mol K) (298 K).", "Measured on MgFe2O4 (Fd-3m): heat capacity 34.35 cal/(mol K), or 20.53 J/(K·mol of atoms) (298 K).", "Measured on MgFe2O4 (Fd-3m): standard entropy 123.8 J/(mol K) (298 K).", "Measured on Mg(FeO2)2 (Fd-3m): standard entropy 120.8 J/(mol K), or 17.26 J/(K·mol of atoms) (298.15 K, low-temperature calorimetry).", "Measured on MgFe2O4 (magnesioferrite, Fd-3m): standard entropy 29.6 cal/(mol K) (298.15 K)."], "structure": {"cell": {"a": 2.89, "b": 9.626, "c": 9.823}, "sites": [["Mg", "4c", 0, 0.1142, 0.25], ["Fe", "8f", 0, 0.368, 0.0754], ["O", "4a", 0, 0, 0], ["O", "4c", 0, 0.4627, 0.25], ["O", "8f", 0, 0.2735, 0.6158]], "relaxed_in": "r²SCAN+U (U = 2.5 eV on Fe)", "starting_structure": "a calculated one from the Open Quantum Materials Database"}, "ground_state": {"method": "r²SCAN+U", "program": "dft", "energy_above_hull_meV_per_atom": 100, "magnetic_order": "antiferromagnetic"}, "notes_on_the_results": {"notes": ["The optical frequencies at Γ are without the shift of the longitudinal modes, which takes none above the highest.", "The zone's boundary is listed only where a wave doubles the cell. The softest mode there has 64% of its kinetic energy on Fe and 29% on O, and moves the atoms mostly along a.", "The spectrum has no gap wider than 6 cm⁻¹.", "The forces are those of its calculated antiferromagnetic order at 0 K.", "The remaining notes are on the crystal's structure and ground state.", "The crystal lies 100 meV per atom above another structure of this formula, one from the Materials Project in space group P4_122."]}, "run_times": {"this_property": ["r²SCAN+U single point, 134 runs (spin-polarised): from 15 s (28 atoms, 96 k-points) to 6.2 min (112 atoms, 24 k-points) on 16 vCPUs, summing to 5.0 h.", "PBEsol+U single point (28 atoms, 32 k-points, spin-polarised): 17 s on 4 vCPUs (AMD EPYC).", "PBEsol+U single point (28 atoms, 144 k-points, spin-polarised): 14 s on 16 vCPUs (AMD EPYC).", "PBEsol+U relaxation (28 atoms, 32 k-points, spin-polarised, 5 steps): 16 s on 16 vCPUs (AMD EPYC).", "PBEsol+U single point with band energies, 2 runs (28 atoms, 144 k-points, spin-polarised): 14 s (bands at 9 k-points) and 31 s (bands at 74 k-points) on 16 vCPUs (AMD EPYC).", "PBEsol+U DFPT permittivity and Born charges with their ground state (28 atoms, 96 k-points, 384-point k-mesh for the field's response in a reduced basis, spin-polarised): 11 min on 16 vCPUs (AMD EPYC).", "phonopy, phonon spectrum and thermal properties from given force constants (14 atoms): 5 s on 4 vCPUs (AMD EPYC).", "phonopy, phonon density of states from given force constants (14 atoms): 3 s on 4 vCPUs (AMD EPYC).", "phonopy, phonon dispersion from given force constants (14 atoms): 2 s on 4 vCPUs (AMD EPYC).", "Together these used 83 vCPU-hours."]}}